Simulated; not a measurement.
{"formula": "TiFeNiAl", "space_group": "F-43m", "property": "relaxed structure and formation energy", "method": {"name": "r²SCAN", "program": "dft", "known_error": "On magnetic metals in our tests, it missed measured formation enthalpies by 0.08 eV per atom and volumes by 2% on average. Its competing phases and elements may have used any of our builds. Put on one zero, their energies agreed within 0.13 meV per atom in nine of ten, but about one magnetic run in fifty ended in another state."}, "notes": ["A learned potential took the relaxation's first steps, and DFT finished it. No distortion of lower symmetry was looked for, except any that an order of spins or orbitals brings, so the crystal may be unstable against one.", "The hull is built from a list of measured and predicted phases of these elements, in the same method. Most of those were relaxed by a learned potential and then loosely by DFT, which in a few left the potential's cell as it was.", "In our tests the cohesive energies of 22 transition metals missed by 0.4 eV per atom on average, and a compound carries its elements' errors in proportion.", "The states at the Fermi level are averaged over about 0.1 eV.", "Our list of phases has no other structure of this formula, so none was compared.", "r²SCAN puts the magnetic metals Cr, Fe and Co too low in energy beside many of their compounds, so one that has been made can seem unstable, most of all where that element is among its competing phases. In our tests, the formation energies of CoSb, Co₂P, Zr₂Co, HfCo₂, FeGe, FeSi and Cr₃Si lay about 0.1 to 0.2 eV per atom above measured ones, but those of Pt's alloys with Cr or Fe (CrPt₃, FePt, FePt₃ and Fe₃Pt) lay about as far below.", "r²SCAN can give a metal moments that are too large, or that the real one lacks, and can choose the wrong order."], "values": {"formation_energy_eV_per_atom": -0.483, "energy_above_hull_meV_per_atom": 0, "cohesive_energy_eV_per_atom": 4.88, "band_gap_eV": 0.0, "states_at_fermi_level_per_eV_per_atom": 0.41, "unenhanced_sommerfeld_coefficient_mJ_per_K2_per_mol_of_atoms": 0.96, "density_g_per_cm3": 6.29, "volume_Å3_per_atom": 12.5, "magnetic_order": "antiferromagnetic", "kind_of_order_is_decided_in_this_method": true, "net_moment_μB_per_formula_unit": 0.0, "dimensions_of_bonding": 3, "is_polar": false, "nearest_neighbours_Å": {"Fe–Al": 2.53, "Ti–Fe": 2.53, "Ti–Ni": 2.53}, "neighbours": {"Ti": "4 Fe at 2.53 Å, 4 Ni at 2.53 Å and 6 Al at 2.92 Å", "Fe": "4 Al at 2.53 Å, 4 Ti at 2.53 Å and 6 Ni at 2.92 Å", "Ni": "4 Ti at 2.53 Å, 4 Al at 2.53 Å and 6 Fe at 2.92 Å", "Al": "4 Fe at 2.53 Å, 4 Ni at 2.53 Å and 6 Ti at 2.92 Å"}, "lowest_mixture_of_other_formulas": [{"formula": "Ti2Fe3Al", "space_group": "P6_3/mmc", "share_of_atoms": 0.5, "formation_energy_eV_per_atom": -0.31, "structure_is_by_analogy": true}, {"formula": "Ni2TiAl", "space_group": "Fm-3m", "share_of_atoms": 0.333, "formation_energy_eV_per_atom": -0.636, "structure_is_from": "the Materials Project"}, {"formula": "NiAl", "space_group": "Pm-3m", "share_of_atoms": 0.167, "formation_energy_eV_per_atom": -0.676, "structure_is_from": "the Materials Project"}], "energy_above_that_mixture_meV_per_atom": -4}, "structure": {"cell": {"a": 5.848}, "sites": [["Ti", "4a", 0, 0, 0], ["Fe", "4c", 0.25, 0.25, 0.25], ["Ni", "4d", 0.75, 0.75, 0.75], ["Al", "4b", 0.5, 0.5, 0.5]], "relaxed_in": "r²SCAN", "before_relaxation": {"source": "a calculated one from the Open Quantum Materials Database", "space_group": "F-43m", "cell": {"a": 5.833}, "sites": [["Ti", "4a", 0, 0, 0], ["Fe", "4c", 0.25, 0.25, 0.25], ["Ni", "4d", 0.75, 0.75, 0.75], ["Al", "4b", 0.5, 0.5, 0.5]]}}, "notes_on_the_results": {"notes": ["The formation energy is relative to ω-Ti (lower in r²SCAN than its usual form), ferromagnetic bcc Fe, ferromagnetic fcc Ni and fcc Al."]}, "run_times": {"relaxation_and_ground_state": ["The learned potential PET-OMat, first guess at the structure, which DFT may not use (4 atoms): 6 s on 4 vCPUs (AMD EPYC).", "r²SCAN single point, 11 runs: from 4 s (4 atoms, 9×9×9 k-mesh, light settings) to 25 s (16 atoms, 216 k-points, spin-polarised, light settings) on 4 vCPUs (AMD EPYC), summing to 2.2 min.", "r²SCAN single point (8 atoms, 2,048 k-points, spin-polarised): 32 s on 16 vCPUs (AMD EPYC).", "r²SCAN relaxation (4 atoms, 9×9×9 k-mesh, spin-polarised, 5 steps): 10 s on 4 vCPUs (AMD EPYC).", "r²SCAN relaxation, 5 runs (spin-polarised): from 9 s (4 atoms, 16×16×16 k-mesh, 4 steps) to 40 s (8 atoms, 2,048 k-points, 4 steps) on 16 vCPUs (AMD EPYC), summing to 99 s.", "r²SCAN single point (4 atoms, 8×8×8 k-mesh, spin-polarised, light settings): 9 s on 4 vCPUs (AMD EPYC).", "r²SCAN single point with band energies (8 atoms, 2,048 k-points, bands at 207 k-points, spin-polarised): 29 s on 16 vCPUs (AMD EPYC).", "Together these used 53 vCPU-minutes."]}}